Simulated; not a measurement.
{"formula": "KRuH2Br8", "space_group": "C2/m", "property": "magnetic ground state among collinear orders", "method": {"name": "r²SCAN+rVV10", "program": "dft", "known_error": "On insulators without a U in our tests, it told rightly whether a magnet has a net moment or is an antiferromagnet in 124 of 135, missed measured ordered moments by 0.4 μB on average, and gave an order to 9 of 22 that really have none. Its competing phases and elements may have used any of our builds. Put on one zero, their energies agreed within 0.13 meV per atom in nine of ten, but about one magnetic run in fifty ended in another state."}, "notes": ["The moments are spins alone, and a site's is that within a sphere whose radius is about 0.4 of its atom's shortest bond. That holds only a third to three quarters of a 4d or 5d ion's spin.", "A label such as Br3 counts that element's sites, in the structure's order.", "Without a U, the gap in r²SCAN+rVV10 of a compound with moments on an open d shell can be several times too narrow."], "caution": "Some of these results are doubtful; see the notes after them.", "values": {"magnetic_order": "antiferromagnetic", "kind_of_order_is_decided_in_this_method": true, "net_moment_μB_per_formula_unit": 0.0, "site_moments_μB": {"Ru": [1.77, -1.77], "Br3": [0.08, -0.08], "Br1": [0.05, -0.05]}, "list_of_orders": [{"order": "the ground state's order (spins opposed in all of the Ru–Ru pairs at 6.45 Å and all at 8.88 Å)", "energy_meV_per_magnetic_atom": -32}, {"order": "spins opposed in all of the Ru–Ru pairs at 6.45 Å and none at 8.88 Å", "energy_meV_per_magnetic_atom": -31}, {"order": "spins opposed in half of the Ru–Ru pairs at 6.45 Å and all at 8.88 Å", "energy_meV_per_magnetic_atom": -30}, {"order": "spins opposed in half of the Ru–Ru pairs at 6.45 Å and none at 8.88 Å", "energy_meV_per_magnetic_atom": -29}, {"order": "parallel spins", "energy_meV_per_magnetic_atom": 0}]}, "structure": {"cell": {"a": 10.638, "b": 7.192, "c": 8.895, "beta": 100.46}, "sites": [["K", "2a", 0, 0, 0], ["Ru", "2c", 0, 0, 0.5], ["H", "4i", 0.2828, 0, 0.7774], ["Br", "4i", 0.2337, 0, 0.5161], ["Br", "4i", 0.3151, 0, 0.9443], ["Br", "8j", 0.0213, 0.2455, 0.6968]], "relaxed_in": "r²SCAN+rVV10", "starting_structure": "a calculated one from the Alexandria database"}, "ground_state": {"method": "r²SCAN+rVV10", "program": "dft", "energy_above_hull_meV_per_atom": 30}, "notes_on_the_results": {"notes": ["By their coarse meshes of k-points, the list's energies can be several meV off.", "The crystal's relaxation began in space group P-1 with 12 atoms in the primitive cell, and ended within 0.03 Å of the higher symmetry of space group C2/m.", "The crystal's strongest bonds, judged by their lengths, formed chains before its relaxation, and now form a three-dimensional network.", "Spins are opposed in all of the Ru–Ru pairs at 6.42 Å and in none at 7.19 Å. With its spins parallel, the net moment is 3.00 μB per formula unit, which counts the spin outside the spheres too.", "This is the lowest state found from 11 collinear starts. The list's distances and energies, per Ru, are from rougher runs with fewer k-points, on the structure relaxed from parallel spins. With the two compared states relaxed and with the full k-points, this state lies 29 meV per Ru below parallel spins. The list leaves out further states, from −0.3 up.", "By our own fit to the orders' energies, the couplings compete. So a non-collinear order, which this search leaves out, is likely to be lower.", "The ground state leaves out spin–orbit coupling, which is strong on Ru, and can change or remove the moments, and with them the order and any gap."]}}